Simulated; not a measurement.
{"formula": "ZrNiSi", "space_group": "P2_1/m", "property": "relaxed structure and formation energy", "method": {"name": "r²SCAN", "program": "dft", "known_error": "On alloys and other crystals with few anions or none in our tests, it missed measured formation enthalpies by 0.05 eV per atom and volumes by 1.5% on average. Its competing phases and elements may have used any of our builds. Put on one zero, their energies agreed within 0.13 meV per atom in nine of ten, but about one magnetic run in fifty ended in another state."}, "notes": ["A learned potential took the relaxation's first steps, and DFT finished it. No distortion of lower symmetry was looked for, except any that an order of spins or orbitals brings, so the crystal may be unstable against one.", "The hull is built from a list of measured and predicted phases of these elements, in the same method. Most of those were relaxed by a learned potential and then loosely by DFT, which in a few left the potential's cell as it was.", "In our tests the cohesive energies of 22 transition metals missed by 0.4 eV per atom on average, and a compound carries its elements' errors in proportion.", "The states at the Fermi level are averaged over about 0.1 eV.", "A label such as Zr1 counts that element's sites, in the structure's order.", "The formation energy is relative to ω-Zr (lower in r²SCAN than its usual form), ferromagnetic fcc Ni and diamond Si."], "values": {"formation_energy_eV_per_atom": -0.92, "energy_above_hull_meV_per_atom": 16, "cohesive_energy_eV_per_atom": 5.92, "band_gap_eV": 0.0, "states_at_fermi_level_per_eV_per_atom": 0.32, "unenhanced_sommerfeld_coefficient_mJ_per_K2_per_mol_of_atoms": 0.77, "density_g_per_cm3": 6.64, "volume_Å3_per_atom": 14.83, "magnetic_order": "none", "dimensions_of_bonding": 3, "is_polar": false, "nearest_neighbours_Å": {"Ni–Si": 2.35, "Zr–Si": 2.65}, "neighbours": {"Zr1": "5 Si (1 at 2.65, 2 at 2.71 and 2 at 2.74 Å), 7 Ni at 2.78 to 3.06 Å and 3 Zr (1 at 3.28 and 2 at 3.31 Å)", "Zr2": "5 Si (2 at 2.71, 2 at 2.72 and 1 at 2.74 Å), 5 Ni (2 at 2.86, 1 at 2.97 and 2 at 3.05 Å) and 5 Zr at 3.28 to 3.40 Å", "Zr3": "5 Si (2 at 2.72, 2 at 2.74 and 1 at 2.77 Å), 6 Ni at 2.85 to 3.11 Å and 4 Zr (2 at 3.23, 1 at 3.31 and 1 at 3.40 Å)", "Ni1": "4 Si (1 at 2.41, 2 at 2.42 and 1 at 2.45 Å), 3 Ni (1 at 2.59 and 2 at 2.74 Å) and 5 Zr (1 at 2.85, 2 at 2.88 and 2 at 2.98 Å) [distorted cuboctahedron]", "Ni2": "4 Si (2 at 2.35, 1 at 2.38 and 1 at 2.45 Å), 6 Zr at 2.78 to 3.05 Å and 2 Ni at 2.81 Å", "Ni3": "4 Si (3 at 2.42 and 1 at 2.54 Å), 1 Ni at 2.59 Å and 7 Zr (2 at 2.86, 3 at 3.06 and 2 at 3.11 Å)", "Si1": "5 Ni (1 at 2.41 and 4 at 2.42 Å) and 4 Zr (1 at 2.65, 2 at 2.74 and 1 at 2.77 Å)", "Si2": "3 Ni (1 at 2.42 and 2 at 2.45 Å) and 6 Zr (2 at 2.71 and 4 at 2.72 Å)", "Si3": "4 Ni (2 at 2.35, 1 at 2.38 and 1 at 2.54 Å) and 5 Zr (2 at 2.71 and 3 at 2.74 Å)"}, "shortest_distances_of_other_pairs_Å": {"Si–Si": 3.71}, "lowest_mixture_of_other_formulas": [{"formula": "Zr3Ni2Si3", "space_group": "Cmcm", "share_of_atoms": 0.721, "formation_energy_eV_per_atom": -0.952, "structure_is_by_analogy": true}, {"formula": "Zr6Ni16Si7", "space_group": "Fm-3m", "share_of_atoms": 0.261, "formation_energy_eV_per_atom": -0.787, "structure_is_from": "the Materials Project"}, {"formula": "ZrNi", "space_group": "Cmcm", "share_of_atoms": 0.018, "formation_energy_eV_per_atom": -0.456, "structure_is_from": "the Materials Project"}], "energy_above_that_mixture_meV_per_atom": -20}, "structure": {"cell": {"a": 6.375, "b": 3.838, "c": 10.909, "beta": 90.16}, "sites": [["Zr", "2e", 0.0101, 0.25, 0.2982], ["Zr", "2e", 0.5124, 0.25, 0.3743], ["Zr", "2e", 0.6589, 0.25, 0.0748], ["Ni", "2e", 0.0061, 0.25, 0.9106], ["Ni", "2e", 0.1447, 0.25, 0.5416], ["Ni", "2e", 0.6516, 0.25, 0.7947], ["Si", "2e", 0.225, 0.25, 0.0907], ["Si", "2e", 0.2782, 0.25, 0.7526], ["Si", "2e", 0.7749, 0.25, 0.5735]], "relaxed_in": "r²SCAN", "before_relaxation": {"source": "a calculated one from the Alexandria database", "space_group": "P2_1/m", "cell": {"a": 6.417, "b": 3.853, "c": 10.992, "beta": 90.1}, "sites": [["Zr", "2e", 0.0118, 0.25, 0.2972], ["Zr", "2e", 0.5146, 0.25, 0.3752], ["Zr", "2e", 0.6576, 0.25, 0.0754], ["Ni", "2e", 0.0063, 0.25, 0.9107], ["Ni", "2e", 0.145, 0.25, 0.5413], ["Ni", "2e", 0.6503, 0.25, 0.7954], ["Si", "2e", 0.2261, 0.25, 0.0899], ["Si", "2e", 0.2775, 0.25, 0.7523], ["Si", "2e", 0.7737, 0.25, 0.575]]}}, "notes_on_the_results": {"notes": ["The crystal lies 16 meV per atom above another structure of this formula, one from the Materials Project in space group Pnma. That structure has a formation energy of −0.936 eV per atom and 14.9 Å³ per atom, and is listed with 12 atoms in its primitive cell. On its own mesh of k-points, that structure's gap is zero in r²SCAN. The Materials Project or the COD lists a sample in that space group.", "No lower state came from starting with parallel or opposed spins."]}, "run_times": {"relaxation_and_ground_state": ["The learned potential PET-OMat, first guess at the structure, which DFT may not use (18 atoms): 10 s on 4 vCPUs (AMD EPYC).", "r²SCAN single point (18 atoms, 36 k-points, spin-polarised): 47 s on 4 vCPUs (Intel Xeon).", "r²SCAN single point, 11 runs: from 7 s (18 atoms, 144 k-points, light settings) to 44 s (36 atoms, 72 k-points, spin-polarised, light settings) on 16 vCPUs, summing to 3.4 min.", "r²SCAN relaxation (18 atoms, 144 k-points, 6 steps): 16 s on 16 vCPUs (AMD EPYC).", "r²SCAN single point with band energies (18 atoms, 160 k-points, bands at 244 k-points): 16 s on 16 vCPUs (AMD EPYC).", "Together these used 67 vCPU-minutes."]}}